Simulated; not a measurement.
{"formula": "Pb2ZrTiO6", "space_group": "Cc", "property": "effective masses", "method": {"name": "r²SCAN without spin–orbit coupling or phonons, as the bare bands' conductivity masses, averaged over each edge's carriers at 300 K", "program": "The DFT code and BoltzTraP2 26.3.1"}, "notes": ["A carrier's mass is the harmonic mean over directions.", "The distance to the next band is the least at one k-point, among the states within 0.1 eV of the edge.", "Spin–orbit coupling on its heavy atoms can change the masses markedly.", "The remaining notes are on the crystal's structure and ground state.", "In a wide-gap oxide of Ti, V, Nb, Ta, Mo or W, the gap in r²SCAN is typically 0 to 15% below the measured edge of absorption, by our tests.", "With spin–orbit coupling a gap in r²SCAN is usually too narrow, so it needn't be nearer the real one than the gap without."], "caution": "Some of these results are doubtful; see the notes after them.", "structure": {"cell": {"a": 11.705, "b": 11.533, "c": 8.105, "beta": 90.77}, "sites": [["Pb", "4a", -0.0133, 0.0025, -0.0033], ["Pb", "4a", 0, 0.4952, 1], ["Pb", "4a", 0.2409, 0.2572, 0.0017], ["Pb", "4a", 0.2436, 0.2557, 0.4918], ["Zr", "4a", 0.0159, 0.2474, 0.7294], ["Zr", "4a", 0.2653, 0.0022, 0.2283], ["Ti", "4a", 0.0086, 0.246, 0.2319], ["Ti", "4a", 0.2611, 0.4982, 0.2378], ["O", "4a", 0.0338, 0.2599, 0.9815], ["O", "4a", 0.0393, 0.2432, 0.4643], ["O", "4a", 0.1518, 0.1338, 0.2075], ["O", "4a", 0.1592, 0.3785, 0.7105], ["O", "4a", 0.1631, 0.3767, 0.2227], ["O", "4a", 0.1607, 0.1377, 0.7253], ["O", "4a", 0.2842, 0.4972, 0.9678], ["O", "4a", 0.2923, 0.0151, 0.4749], ["O", "4a", 0.4057, 0.3729, 0.7128], ["O", "4a", 0.4068, 0.1192, 0.2029], ["O", "4a", 0.4039, 0.3874, 0.2187], ["O", "4a", 0.4163, 0.1241, 0.729]], "relaxed_in": "r²SCAN", "starting_structure": "a calculated one from the Open Quantum Materials Database"}, "values": {"electron_mass_mₑ": 3.5, "electron_masses_by_direction_mₑ": {"at 14° from c": 2.2, "along b": 4.8, "at 14° from the normal to the bc plane": 4.8}, "electron_density_of_states_mass_mₑ": 3.5, "effective_density_of_conduction_states_at_300_K_per_cm3": 1.6e+20, "conduction_bottom_at": "Γ", "distance_to_the_next_conduction_band_eV": 0.0, "hole_mass_mₑ": 0.78, "hole_masses_by_direction_mₑ": {"at 4° from the normal to the ab plane": 0.47, "along b": 1.2, "at 4° from a": 1.2}, "hole_density_of_states_mass_mₑ": 0.93, "effective_density_of_valence_states_at_300_K_per_cm3": 2.2e+19, "valence_top_at": "Γ", "distance_to_the_next_valence_band_eV": 0.01}, "ground_state": {"method": "r²SCAN", "program": "dft", "energy_above_hull_meV_per_atom": 31, "magnetic_order": "none"}, "notes_on_the_results": {"notes": ["The remaining notes are on the crystal's structure and ground state.", "Another structure of this formula, one from the Materials Project in space group P4mm, lies 10 meV per atom below the crystal.", "The ground state's band edges weren't searched for again with spin–orbit coupling, so its gap with that may be too wide."], "on_the_method": {"known_error": "We have no test on bands as narrow as its electrons', whose masses depend strongly on the functional, and whose real carriers often hop as small polarons."}}, "run_times": {"this_property": ["r²SCAN single point with band energies, 6 runs (40 atoms, 16 k-points): from 25 s (bands at 33 k-points) to 5.2 min (bands at 320 k-points) on 16 vCPUs, summing to 15 min.", "BoltzTraP2, band interpolation and Boltzmann transport (40 atoms, 11 bands, 698 irreducible k-points): 15 s on 4 vCPUs (AMD EPYC).", "Together these used 3.9 vCPU-hours."]}}